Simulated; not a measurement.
{"formula": "Al5As3S3", "space_group": "Pmm2", "property": "self-trapping of a carrier as a small polaron", "of": {"carrier": "electron"}, "method": {"name": "r²SCAN supercell at one k-point, searched from several distortions in PBEsol, with the carrier's self-interaction avoided by taking its energy from an orbital of the distorted, neutral cell and its forces from a run with a twentieth of it, and corrected for the cell's size", "program": "VASP 6.6.1, with our DFT code for the permittivities, and pydefect 0.10.1 for the correction", "known_error": "In 34 cases in oxides and halides, of which only three were free holes, it agreed with measurement on whether a carrier traps itself."}, "notes": ["A starting distortion around a single atom was calculated for Al, and for no other element.", "Only a few of the crystal's bonds and sites were distorted, so a trap elsewhere isn't ruled out.", "The remaining notes are on the crystal's structure and ground state.", "The gap in r²SCAN is typically 20 to 30% too narrow, by our tests."], "values": {"trapping_energy_eV": 0.0}, "structure": {"cell": {"a": 3.878, "b": 11.617, "c": 5.583}, "sites": [["Al", "1a", 0, 0, 0], ["Al", "2g", 0, 0.3462, 0.0311], ["Al", "2h", 0.5, 0.1755, 0.5045], ["As", "1c", 0.5, 0, 0.2621], ["As", "2g", 0, 0.178, 0.7641], ["S", "1b", 0, 0.5, 0.8066], ["S", "2h", 0.5, 0.3367, 0.2687]], "relaxed_in": "r²SCAN", "starting_structure": "a calculated one, made by putting other elements into a structure from the Materials Project or the Crystallography Open Database and relaxing it with the learned potential PET-OMat"}, "ground_state": {"method": "r²SCAN", "program": "our DFT code", "energy_above_hull_meV_per_atom": 25, "magnetic_order": "none"}, "notes_on_the_results": {"notes": ["The supercell has 55 atoms, and its images lie 9.6 Å apart. In that cell, at one mean-value k-point, away from Γ, VASP relaxed four starting distortions with PBEsol, in which none bound the electron, and then the likeliest of them with r²SCAN. In r²SCAN, at that k-point, the undistorted cell's lowest empty orbital is 48% on Al, 26% on S and 26% on As, counting only what lies within spheres about the atoms, which would miss much of it if it is s-like.", "No self-trapped electron was found. Held on and around one Al (one with 1 As and 3 S neighbours), it costs 0.38 eV more than a free electron at the conduction-band bottom, and is on the verge of spreading out. So the trapping energy is given as 0. A large polaron, wider than the cell, isn't ruled out."]}, "run_times": {"this_property": ["Our DFT code, r²SCAN single point (11 atoms, 32 k-points): 7 s on 4 vCPUs (AMD EPYC).", "Our DFT code, r²SCAN DFPT Γ-point phonons, permittivity and Born charges with their ground state (11 atoms, 64 k-points, further k-points of its own for the field's response): 47 s on 16 vCPUs (AMD EPYC).", "pydefect, finite-size charge corrections: 3 s on 4 vCPUs (Intel Xeon)."]}}